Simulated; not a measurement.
{"formula": "Ir2MnGa", "space_group": "P4/mmm", "property": "electric field gradients and quadrupole couplings", "method": {"name": "r²SCAN", "program": "dft", "known_error": "These runs use the DFT code's usual PAW data, as the ground state did."}, "notes": ["The gradients are for atoms at rest. Vzz is the tensor's principal value of largest size. A coupling is the size of eQVzz/h, for the isotope's tabulated quadrupole moment Q (Stone, IAEA, INDC(NDS)-0833, 2021).", "Spin–orbit coupling is left out, which can move the gradients at and beside Ir. In our tests it moved some heavy elements' by next to nothing, and Bi's in Bi₂Se₃ by over half.", "The gradients are those of the magnetic state, whose order, uneven filling of the orbitals or slight distortion can give a site a gradient or an asymmetry that the structure's symmetry forbids. Where it makes a site's atoms differ, the largest is given. An NQR line leaves out the hyperfine field of that order, which would split it.", "The remaining notes are on the crystal's structure and ground state.", "A non-collinear magnetic order, of which none was calculated, may be lower.", "r²SCAN can give a metal moments that are too large, or that the real one lacks, and can choose the wrong order."], "caution": "Some of these results are doubtful; see the notes after them.", "structure": {"cell": {"a": 3.023, "c": 6.09}, "sites": [["Ir", "2g", 0, 0, 0.2573], ["Mn", "1c", 0.5, 0.5, 0], ["Ga", "1d", 0.5, 0.5, 0.5]], "relaxed_in": "r²SCAN", "starting_structure": "a calculated one from the Open Quantum Materials Database"}, "values": {"sites": {"Ir": {"Vzz_1e21_V_per_m2": -1.35, "asymmetry": 0.48, "Vzz_axis": "at 35° to its shortest bond (to Ga)", "isotope": "191Ir", "quadrupole_coupling_size_MHz": 26.6, "highest_NQR_line_MHz": 13.8}, "Mn": {"Vzz_1e21_V_per_m2": 1.33, "asymmetry": 0.09, "isotope": "55Mn", "quadrupole_coupling_size_MHz": 10.6, "highest_NQR_line_MHz": 3.19}, "Ga": {"Vzz_1e21_V_per_m2": -2.02, "asymmetry": 0.09, "isotope": "69Ga", "quadrupole_coupling_size_MHz": 8.37, "highest_NQR_line_MHz": 4.19}}}, "ground_state": {"method": "r²SCAN", "program": "dft", "energy_above_hull_meV_per_atom": 32, "magnetic_order": "antiferromagnetic"}, "notes_on_the_results": {"notes": ["At Ir, a coarser mesh of k-points changes the gradient by 20%.", "By Löwdin's projections in the DFT code, Ir's d orbitals hold 8.17 electrons, and dxy + dx²−y² − (dxz + dyz)/2 − dz² is −0.03, with z along the axis of Vzz. These counts move charge from anions to cations, so they compare only between sites with like neighbours, and to about 0.03 electron. A positive imbalance makes Vzz more positive, but uneven p orbitals, which aren't counted, often outweigh it.", "The gradient at Ir is less sure than the known error says.", "At Mn and Ga, a coarser mesh of k-points may change the gradient by up to a quarter, or by 0.04 × 10²¹ V/m² where it is small.", "The remaining notes are on the crystal's structure and ground state.", "The crystal lies 32 meV per atom above another structure of this formula, one from the Materials Project in space group Fm-3m.", "In its magnetic order, a distortion shifts atoms by up to 0.02 Å, which is averaged out in the structure that is given."]}, "run_times": {"this_property": ["r²SCAN single point with electric field gradients (16 atoms, 864 k-points, spin-polarised): 1.9 min on 16 vCPUs (Intel Xeon).", "r²SCAN single point with electric field gradients on a coarser k-mesh as a check (16 atoms, 384 k-points, spin-polarised): 47 s on 16 vCPUs (Intel Xeon).", "r²SCAN single point (16 atoms, 1,024 k-points, spin-polarised): 2.2 min on 16 vCPUs (Intel Xeon).", "Together these used 78 vCPU-minutes."]}}